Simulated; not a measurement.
{"formula": "CuCoO3", "space_group": "R-3", "property": "Bader charges", "method": {"name": "r²SCAN+U (U = 3 eV on Cu and 2.3 eV on Co), with Bader's analysis of the density", "program": "our DFT code", "known_error": "In our tests on over 100 crystals, our DFT code's and VASP's mean charges of an element differed by 0.01 e in the median, and by about 0.3 e at most, in perchlorates, where our DFT code's match a calculation with all the electrons."}, "notes": ["A Bader charge is not an oxidation state: in a salt it's usually smaller, and in an alloy it also counts how the atoms share the space.", "Our own script averages the atoms' charges, and gives any maximum of the density on a bond between two like atoms of a non-metal or metalloid to those atoms.", "The remaining notes are on the crystal's structure and ground state.", "In our tests on ten oxides and oxychlorides of divalent Cu, the gap in r²SCAN with a U missed measured ones by 0.4 eV on average, and was from 1.0 too narrow to 0.4 too wide.", "r²SCAN+U can choose the wrong magnetic order, or give one to a crystal that really has none.", "Where Cu is beyond divalent, the gap and the moments can be false: r²SCAN with a U gave both to LaCuO₃, whose films are paramagnetic metals (Wang et al., arXiv:2504.07369, 2025)."], "structure": {"cell": {"a": 4.85, "c": 13.247}, "sites": [["Cu", "6c", 0, 0, 0.1467], ["Co", "6c", 0, 0, 0.344], ["O", "18f", 0.0106, 0.3095, 0.2533]], "relaxed_in": "r²SCAN+U (U = 3 eV on Cu and 2.3 eV on Co)", "starting_structure": "a calculated one from the Open Quantum Materials Database"}, "values": {"mean_charges_e": {"Cu": 1.41, "Co": 1.57, "O": -0.99}, "mean_basin_volumes_Å3": {"Cu": 7.8, "Co": 7.0, "O": 10.1}}, "ground_state": {"method": "r²SCAN+U", "program": "our DFT code", "energy_above_hull_meV_per_atom": 86, "magnetic_order": "antiferromagnetic"}, "run_times": {"this_property": ["Our DFT code, r²SCAN+U single point with Bader charges (10 atoms, 432 k-points, spin-polarised): 1.8 min on 4 vCPUs (AMD EPYC)."]}}